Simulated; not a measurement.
{"formula": "Nb2CuC", "space_group": "P6_3/mmc", "property": "relaxed structure and formation energy", "method": {"name": "r²SCAN", "program": "dft", "known_error": "On alloys and other crystals with few anions or none in our tests, it missed measured formation enthalpies by 0.05 eV per atom and volumes by 1.5% on average. Its competing phases and elements may have used any of our builds. Put on one zero, their energies agreed within 0.13 meV per atom in nine of ten, but about one magnetic run in fifty ended in another state."}, "notes": ["A learned potential took the relaxation's first steps, and DFT finished it. No distortion of lower symmetry was looked for, except any that an order of spins or orbitals brings, so the crystal may be unstable against one.", "The hull is built from a list of measured and predicted phases of these elements, in the same method. Most of those were relaxed by a learned potential and then loosely by DFT, which in a few left the potential's cell as it was.", "In our tests the cohesive energies of 22 transition metals missed by 0.4 eV per atom on average, and a compound carries its elements' errors in proportion.", "The states at the Fermi level are averaged over about 0.1 eV.", "The formation energy is relative to bcc Nb, fcc Cu and graphite.", "Our list of phases has no other structure of this formula, so none was compared."], "values": {"formation_energy_eV_per_atom": -0.243, "energy_above_hull_meV_per_atom": 200, "cohesive_energy_eV_per_atom": 6.34, "band_gap_eV": 0.0, "states_at_fermi_level_per_eV_per_atom": 0.64, "unenhanced_sommerfeld_coefficient_mJ_per_K2_per_mol_of_atoms": 1.52, "density_g_per_cm3": 7.77, "volume_Å3_per_atom": 13.96, "magnetic_order": "none", "dimensions_of_bonding": 3, "is_polar": false, "nearest_neighbours_Å": {"Nb–C": 2.18, "Nb–Cu": 2.75}, "neighbours": {"Nb": "3 C at 2.18 Å, 3 Cu at 2.75 Å and 9 Nb (3 at 3.03 and 6 at 3.13 Å)", "Cu": "6 Nb at 2.75 Å and 6 Cu at 3.13 Å [anticuboctahedron]", "C": "6 Nb at 2.18 Å [CNb₆ octahedron]"}, "lowest_mixture_of_other_formulas": [{"formula": "Nb2C", "space_group": "Pnma", "share_of_atoms": 0.75, "formation_energy_eV_per_atom": -0.591, "structure_is_from": "the Materials Project"}, {"formula": "Cu", "share_of_atoms": 0.25}], "energy_above_that_mixture_meV_per_atom": 200}, "structure": {"cell": {"a": 3.132, "c": 13.15}, "sites": [["Nb", "4f", "1/3", "2/3", 0.5923], ["Cu", "2c", "1/3", "2/3", 0.25], ["C", "2a", 0, 0, 0]], "relaxed_in": "r²SCAN", "before_relaxation": {"source": "a calculated one from the Open Quantum Materials Database", "space_group": "P6_3/mmc", "cell": {"a": 3.146, "c": 13.335}, "sites": [["Nb", "4f", "1/3", "2/3", 0.5911], ["Cu", "2c", "1/3", "2/3", 0.25], ["C", "2a", 0, 0, 0]]}}, "notes_on_the_results": {"notes": ["Through its 3 C, Nb shares edges with 3 Nb, and corners with 9 Nb (Nb–C–Nb 92 to 180°). That count leaves out Cu.", "No lower state came from starting with parallel or opposed spins."]}, "run_times": {"relaxation_and_ground_state": ["r²SCAN single point, 10 runs (8 atoms): from 6 s (363 k-points, light settings) to 12 s (363 k-points, spin-polarised, light settings) on 4 vCPUs (AMD EPYC), summing to 88 s.", "r²SCAN single point, 2 runs (16 atoms, 216 k-points, spin-polarised, light settings): 9 to 13 s each on 16 vCPUs (AMD EPYC).", "r²SCAN relaxation (8 atoms, 432 k-points, 6 steps): 13 s on 4 vCPUs (AMD EPYC).", "r²SCAN single point with band energies (8 atoms, 507 k-points, bands at 164 k-points): 11 s on 4 vCPUs (AMD EPYC).", "Together these used 13 vCPU-minutes."]}}